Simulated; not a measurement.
{"formula": "Cu5Au", "space_group": "Cm", "property": "plasma frequency and Fermi velocity", "method": {"name": "r²SCAN", "program": "The DFT code and BoltzTraP2 26.3.1", "known_error": "In our tests on 28 metals, its plasma frequencies missed the measured ones by 13% in the median and were mostly too high, most of all in the magnets Fe and FeSn, at 1.7 and 2.6 times the measured."}, "notes": ["BoltzTraP2 interpolated the bands from 1926 irreducible k-points. The sums over the Fermi surface are at 300 K, without spin–orbit coupling. The plasma frequency is Drude's, unscreened. All electrons are taken to have one mean free path λ, which isn't calculated. Correlations that make electrons heavier are left out."], "caution": "The crystal's structure or ground state is in some doubt; see the notes after the results.", "values": {"plasma_frequency_eV": 7.57, "rms_fermi_velocity_1e5_m_per_s": 9.52, "resistivity_times_mean_free_path_1e-16_ohm_m2": 8.65, "lowest_plasma_frequency_eV": 6.98, "highest_plasma_frequency_eV": 8.01, "resistivity_times_mean_free_path_along_best_axis_1e-16_ohm_m2": 8.3, "resistivity_times_mean_free_path_along_worst_axis_1e-16_ohm_m2": 9.09}, "structure": {"cell": {"a": 9.605, "b": 2.678, "c": 6.131, "beta": 106.53}, "sites": [["Cu", "2a", 0, 0, 0], ["Cu", "2a", 0.0448, 0, 0.6166], ["Cu", "2a", 0.3268, 0, 0.6824], ["Cu", "2a", 0.6554, 0, 0.3527], ["Cu", "2a", 0.7035, 0, 0.9233], ["Au", "2a", 0.3718, 0, 0.2684]], "relaxed_in": "r²SCAN", "starting_structure": "a calculated one from the Alexandria database"}, "ground_state": {"method": "r²SCAN", "program": "dft", "energy_above_hull_meV_per_atom": 47, "magnetic_order": "none"}, "notes_on_the_results": {"notes": ["The plasma frequency is 8.01 eV at 6° from [10−1], 7.67 at 22° from the normal to the ab plane and 6.98 along b, with a root mean square of 7.57. On their own k-mesh, these sums have 0.30 states per eV and atom at the Fermi level.", "The resistivity times λ is 8.30 × 10⁻¹⁶ Ω m² at 20° from a, 8.59 at 20° from the normal to the ab plane and 9.09 along b, with a harmonic mean of 8.65.", "The remaining notes are on the crystal's structure and ground state.", "Another structure of this formula, one from Alexandria in space group Cmmm, lies 37 meV per atom below the crystal."]}, "run_times": {"this_property": ["r²SCAN single point with band energies (6 atoms, 648 k-points, bands at 262 k-points): 56 s on 4 vCPUs (Intel Xeon).", "r²SCAN single point with band energies, 5 runs (6 atoms, 648 k-points): from 19 s (bands at 320 k-points) to 40 s (bands at 963 k-points) on 16 vCPUs (Intel Xeon), summing to 2.3 min.", "BoltzTraP2, band interpolation and Boltzmann transport, 3 runs (6 atoms, 5 bands): from 10 s (757 irreducible k-points) to 25 s (1,926 irreducible k-points) on 4 vCPUs (Intel Xeon), summing to 46 s.", "Together these used 44 vCPU-minutes."]}}